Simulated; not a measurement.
{"formula": "Cs2Ag2NpSe4", "space_group": "C2/m", "property": "Mössbauer parameters", "of": {"nucleus": "237Np"}, "method": {"name": "r²SCAN+rVV10", "program": "dft", "known_error": "In our tests its isomer shifts missed 6 measured ones by 6 mm/s on average, of a range of 92."}, "notes": ["The parameters are for atoms at rest. They are calculated with harder PAW data than usual. Velocities are for the γ ray of 59.54 keV. The coupling is eQVzz, for the ground level's tabulated quadrupole moment Q of +3886 mb (Stone, IAEA, INDC(NDS)-0833, 2021).", "The isomer shift is against NpAl₂, from the density at the nucleus by a straight line that is fitted to the measured shifts of 6 sites. So few sites, of which only one is in a metal, make the known error itself unsure. The one of Np(VI) was missed by 16 mm/s when it was left out of the fit. We haven't compared this nucleus's calculated couplings with measured ones.", "Spin–orbit coupling is left out, which can move the gradients at and beside Np. In our tests it moved some heavy elements' by next to nothing, and Bi's in Bi₂Se₃ by over half.", "The gradients are those of the magnetic state, whose order, uneven filling of the orbitals or slight distortion can give a site a gradient or an asymmetry that the structure's symmetry forbids.", "The remaining notes are on the crystal's structure and ground state.", "A partly filled 5f shell has several states in r²SCAN, and a calculation can end in one that is up to 0.1 eV per atom above the lowest, with another gap and another ranking of the magnetic orders.", "The ground state's moments on neptunium are the spins alone, without the orbital moments that spin–orbit coupling brings. The real moments on neptunium, and their order, may be quite different, or they may vanish.", "r²SCAN puts the filled 5f levels of neptunium too high and the empty ones too low, so the real gap may be much wider than r²SCAN's.", "r²SCAN+rVV10 can choose the wrong magnetic order, or give one to a crystal that really has none."], "values": {"sites": {"Np": {"isomer_shift_mm_per_s": 4, "quadrupole_coupling_mm_per_s": null}}}, "structure": {"cell": {"a": 15.562, "b": 4.276, "c": 8.418, "beta": 108.74}, "sites": [["Cs", "4i", 0.1357, 0, 0.5681], ["Ag", "4i", 0.318, 0, 0.0189], ["Np", "2a", 0, 0, 0], ["Se", "4i", 0.1885, 0, 0.1784], ["Se", "4i", 0.487, 0, 0.223]], "relaxed_in": "r²SCAN+rVV10", "starting_structure": "a calculated one from the Alexandria database"}, "ground_state": {"method": "r²SCAN+rVV10", "program": "dft", "energy_above_hull_meV_per_atom": 0, "magnetic_order": "antiferromagnetic"}, "notes_on_the_results": {"notes": ["At Np the calculation gives a quadrupole coupling eQVzz of +20.53 mm/s, from Vzz = +10.5 at 65° to its shortest bond (to Se) and η = 0.32, with Vzz in 10²¹ V/m².", "No quadrupole coupling is given as a value, since the f shell may be partly filled, and this calculation can't be relied on for which of its orbitals are filled.", "No hyperfine field is given, since at Np it usually comes mostly from the 5f electrons' orbital moment, which needs spin–orbit coupling."]}, "run_times": {"this_property": ["r²SCAN+rVV10 single point with electric field gradients (18 atoms, 80 k-points, spin-polarised, 800 eV cutoff): 18 min on 16 vCPUs (Intel Xeon)."]}}